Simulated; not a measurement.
{"formula": "AgCrSnS3", "space_group": "Cmcm", "property": "infrared spectrum", "method": {"name": "r²SCAN, from the harmonic vibrations at Γ and the Born charges, with those charges from Berry phases, and with the electronic permittivity in PBEsol+U (U = 2.8 eV on Cr)", "program": "dft", "known_error": "In our tests of r²SCAN on 200 measured infrared and Raman lines of 41 crystals, half of the frequencies were within 1.6% and nine in ten within 7%, soft ones worst, but no intensity was compared with a measurement; none of those tests was on a magnet."}, "notes": ["By symmetry, the optical modes are 5Ag + 4B1g + B2g + 5B3g, seen in Raman spectra alone; 6B1u + 6B2u + 4B3u, seen in infrared spectra alone; and 2Au, seen in neither.", "Only a few kinds of bond are examined in naming a mode's motion, so it may also stretch others.", "The lines are at their harmonic, transverse frequencies. Stability away from Γ wasn't calculated. Intensities are areas, averaged over directions and for a mole of the formula as it's written. A relative one has the largest as 100, and is null where symmetry forbids the line. Brackets give the direction of the field that is absorbed. Only the main shares of the kinetic energy are given.", "The values leave out spin–orbit coupling.", "The remaining notes are on the crystal's structure and ground state.", "r²SCAN can choose the wrong magnetic order, or give one to a crystal that really has none."], "caution": "Some of these results are doubtful; see the notes after them.", "structure": {"cell": {"a": 3.58, "b": 14.704, "c": 9.624}, "sites": [["Ag", "4c", 0, 0.3169, 0.25], ["Cr", "4a", 0, 0, 0], ["Sn", "4c", 0, 0.6626, 0.25], ["S", "4c", 0, 0.0376, 0.25], ["S", "8f", 0, 0.3903, 0.0219]], "relaxed_in": "r²SCAN", "starting_structure": "a calculated one from the Open Quantum Materials Database"}, "values": {"infrared_active_lines": 16, "strongest_line_cm-1": 271, "its_intensity_km_per_mol": 568, "total_intensity_km_per_mol": 2037, "highest_polar_longitudinal_frequency_cm-1": 357, "lines": [{"frequency_cm-1": 36, "symmetry": "B1g", "relative_intensity": null, "raman_active": true, "kinetic_energy": "Ag 98%"}, {"frequency_cm-1": 43, "symmetry": "B3u (∥ a)", "relative_intensity": 4, "raman_active": false, "kinetic_energy": "Ag 71%"}, {"frequency_cm-1": 57, "symmetry": "B1u (∥ c)", "relative_intensity": 9, "raman_active": false, "kinetic_energy": "Sn 40%, Cr 22%, S 21%"}, {"frequency_cm-1": 61, "symmetry": "Ag", "relative_intensity": null, "raman_active": true, "kinetic_energy": "Ag 74%, Sn 22%"}, {"frequency_cm-1": 63, "symmetry": "B3g", "relative_intensity": null, "raman_active": true, "kinetic_energy": "Sn 57%, Ag 34%"}, {"frequency_cm-1": 68, "symmetry": "B1g", "relative_intensity": null, "raman_active": true, "kinetic_energy": "Sn 84%"}, {"frequency_cm-1": 90, "symmetry": "B3u (∥ a)", "relative_intensity": 2, "raman_active": false, "kinetic_energy": "Sn 46%, S 29%, Cr 24%"}, {"frequency_cm-1": 91, "symmetry": "B2u (∥ b)", "relative_intensity": 4, "raman_active": false, "kinetic_energy": "Ag 68%"}, {"frequency_cm-1": 95, "symmetry": "Au", "relative_intensity": null, "raman_active": false, "kinetic_energy": "S 57%, Cr 43%"}, {"frequency_cm-1": 119, "symmetry": "B3g", "relative_intensity": null, "raman_active": true, "kinetic_energy": "Ag 56%, Sn 40%"}, {"frequency_cm-1": 120, "symmetry": "Ag", "relative_intensity": null, "raman_active": true, "kinetic_energy": "Sn 61%, Ag 24%"}, {"frequency_cm-1": 124, "symmetry": "B1u (∥ c)", "relative_intensity": 19, "raman_active": false, "kinetic_energy": "S 37%, Cr 36%, Sn 21%"}, {"frequency_cm-1": 144, "symmetry": "B2u (∥ b)", "relative_intensity": 14, "raman_active": false, "kinetic_energy": "Cr 37%, S 32%, Sn 30%"}, {"frequency_cm-1": 155, "symmetry": "B1u (∥ c)", "relative_intensity": 0, "raman_active": false, "kinetic_energy": "Ag 40%, Cr 27%, S 26%"}, {"frequency_cm-1": 215, "symmetry": "B2u (∥ b)", "relative_intensity": 0, "raman_active": false, "kinetic_energy": "Cr 69%, S 22%", "motion": "stretches Cr–S"}, {"frequency_cm-1": 227, "symmetry": "B1g", "relative_intensity": null, "raman_active": true, "kinetic_energy": "S 98%", "motion": "stretches Cr–S"}, {"frequency_cm-1": 229, "symmetry": "B2g", "relative_intensity": null, "raman_active": true, "kinetic_energy": "S 100%", "motion": "stretches Cr–S"}, {"frequency_cm-1": 236, "symmetry": "B1g", "relative_intensity": null, "raman_active": true, "kinetic_energy": "S 88%"}, {"frequency_cm-1": 237, "symmetry": "B3g", "relative_intensity": null, "raman_active": true, "kinetic_energy": "S 94%"}, {"frequency_cm-1": 239, "symmetry": "B3u (∥ a)", "relative_intensity": 23, "raman_active": false, "kinetic_energy": "S 86%"}, {"frequency_cm-1": 242, "symmetry": "Ag", "relative_intensity": null, "raman_active": true, "kinetic_energy": "S 96%"}, {"frequency_cm-1": 271, "symmetry": "B1u (∥ c)", "relative_intensity": 100, "raman_active": false, "kinetic_energy": "Cr 50%, S 48%", "motion": "stretches Cr–S"}, {"frequency_cm-1": 284, "symmetry": "B3g", "relative_intensity": null, "raman_active": true, "kinetic_energy": "S 97%", "motion": "stretches Cr–S"}, {"frequency_cm-1": 289, "symmetry": "Au", "relative_intensity": null, "raman_active": false, "kinetic_energy": "Cr 57%, S 43%", "motion": "stretches Cr–S"}, {"frequency_cm-1": 289, "symmetry": "B3u (∥ a)", "relative_intensity": 96, "raman_active": false, "kinetic_energy": "Cr 54%, S 46%", "motion": "stretches Cr–S"}, {"frequency_cm-1": 301, "symmetry": "B2u (∥ b)", "relative_intensity": 0, "raman_active": false, "kinetic_energy": "S 75%"}, {"frequency_cm-1": 307, "symmetry": "B1u (∥ c)", "relative_intensity": 2, "raman_active": false, "kinetic_energy": "S 78%, Cr 20%", "motion": "stretches Cr–S"}, {"frequency_cm-1": 307, "symmetry": "Ag", "relative_intensity": null, "raman_active": true, "kinetic_energy": "S 89%"}, {"frequency_cm-1": 309, "symmetry": "B2u (∥ b)", "relative_intensity": 57, "raman_active": false, "kinetic_energy": "S 62%, Cr 33%", "motion": "stretches Cr–S"}, {"frequency_cm-1": 326, "symmetry": "Ag", "relative_intensity": null, "raman_active": true, "kinetic_energy": "S 96%", "motion": "stretches Ag–S"}, {"frequency_cm-1": 348, "symmetry": "B3g", "relative_intensity": null, "raman_active": true, "kinetic_energy": "S 96%", "motion": "stretches Ag–S and Cr–S"}, {"frequency_cm-1": 350, "symmetry": "B2u (∥ b)", "relative_intensity": 18, "raman_active": false, "kinetic_energy": "S 70%, Cr 29%", "motion": "stretches Cr–S and Ag–S"}, {"frequency_cm-1": 351, "symmetry": "B1u (∥ c)", "relative_intensity": 11, "raman_active": false, "kinetic_energy": "S 65%, Cr 32%", "motion": "stretches Cr–S and Ag–S"}]}, "ground_state": {"method": "r²SCAN", "program": "dft", "energy_above_hull_meV_per_atom": 54, "magnetic_order": "antiferromagnetic"}, "notes_on_the_results": {"notes": ["HSE06 gave no electronic permittivity. The response to a field didn't converge with the k-points of our usual mesh, and no finer one was run. So PBEsol stood in for HSE06, with a U of 2.8 eV on Cr. In our tests PBEsol+U's value was 8 to 34% above HSE06's in seven magnets, and 81% in one with a narrow gap, so it doesn't compare well with another crystal's in HSE06.", "The second strongest line, at 289 cm⁻¹, is 96% as strong as the strongest, so a small error could make them change places.", "The Born charges, as means over directions and each element's atoms, are 1.29 for Ag, 2.58 for Cr, 2.71 for Sn and −2.19 for S. A line's dipole needn't follow from the mean Born charges, since their principal values run from 1.07 to 3.45 for Cr, from 1.90 to 3.97 for Sn and from −2.88 to −1.66 for S.", "The remaining notes are on the crystal's structure and ground state.", "In rougher runs, whose k-points may differ, another magnetic order lies only 3.5 meV per Cr above the one that is given, and has a gap in r²SCAN that is about 0.4 eV narrower.", "Without a U, the gap in r²SCAN of a compound with moments on an open d shell can be several times too narrow."]}, "run_times": {"this_property": ["r²SCAN finite-difference Γ-point phonons with their ground state (12 atoms, 120 k-points, spin-polarised): 9.5 min on 16 vCPUs (Intel Xeon).", "r²SCAN single point with Berry-phase polarisation, 16 runs (12 atoms, 484 k-points, spin-polarised): 43 s to 4.4 min each on 16 vCPUs (Intel Xeon), summing to 32 min.", "HSE06 single point (12 atoms, 48 k-points, spin-polarised): 69 s on 16 vCPUs (Intel Xeon).", "HSE06 DFPT permittivity and Born charges with their ground state (12 atoms, 48 k-points, spin-polarised): 41 min on 32 vCPUs (Intel Xeon).", "PBEsol+U single point, 12 runs (12 atoms, spin-polarised): from 8 s (24 k-points, light settings) to 26 s (40 k-points) on 4 vCPUs (Intel Xeon), summing to 3.1 min.", "PBEsol+U single point (12 atoms, 192 k-points, spin-polarised): 14 s on 16 vCPUs (Intel Xeon).", "PBEsol+U search for the lowest filling of the orbitals, 2 runs (12 atoms, 10 k-points, spin-polarised, light settings): 10 s each on 4 vCPUs (Intel Xeon).", "PBEsol+U single point with band energies, 4 runs (12 atoms, 192 k-points, spin-polarised): from 20 s (bands at 30 k-points) to 40 s (bands at 159 k-points) on 16 vCPUs (Intel Xeon), summing to 2.0 min.", "PBEsol+U DFPT permittivity and Born charges with their ground state (12 atoms, 192 k-points, further k-points of its own for the field's response, spin-polarised): 12 min on 16 vCPUs (Intel Xeon).", "Together these used 37 vCPU-hours."]}}